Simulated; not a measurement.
{"film": "amorphous In–Ga oxide (In:Ga = 1:1)", "defect": "one added H", "method": "Plane-wave PAW DFT in VASP 6.6.1, with the potentials In_d, Ga_d_GW, Zn, O and H, at 450 eV, in a periodic amorphous cell of about 72 metal atoms, made self-consistent at the one k-point (¼, ¼, ¼). Each run begins with a rough one in PBEsol, which in a charged cell gives a BRMIX warning, as it starts from neutral atoms. Every run is a single point at a structure that r²SCAN relaxed in our DFT code, in a cell that a learned potential had quenched. A defect's structure is a minimum from a search about one site. It needn't be the lowest there, nor its charge the stable one. The cell has one defect for about 100 O, and a uniform background cancels any charge. Its O are matched to the perfect film's by the least movement, which also names any vacant site, and a distance from the defect is from the nearest of that site and its H. r²SCAN and LAK are meta-GGAs, and HSE06 is a screened hybrid. A hyperfine coupling, as ESR or ENDOR sees it, is between the cell's one unpaired electron and a nucleus, with the atoms at rest, scalar relativity and no spin–orbit coupling. It has an isotropic (Fermi contact) part and a dipolar one, and its principal values include both. The core's polarisation is included for O, and left out for the metals. The nuclear g-factors are 5.586 for ¹H, −0.758 for ¹⁷O, 1.231 for ¹¹⁵In, 1.344 for ⁶⁹Ga and 0.350 for ⁶⁷Zn, from PySCF's table. An atom's spin is that within its own sphere, so the atoms' spins add up to less than one, and H's small sphere holds only about 37% of a neutral H atom's. The spread is the share of the atoms over which the spin lies, by the participation ratio of their spins' sizes. The pattern's standard deviation is that in field of all the ESR lines together, resolved splittings included, from the couplings of all the cell's In, Ga and H, taken as those isotopes, over all directions, at a g of 2 and in a much greater field. It isn't one line's width, and where one nucleus gives most of it, ESR may see separate lines. In, Ga and Zn count as bonded to O within 2.65, 2.35 and 2.5 Å, and to H within 2.45, 2.2 and 2.25, and H to O within 1.3.", "film's_making": "The film is modelled by 8 cubic, periodic and stoichiometric cells of 180 atoms, with no surface and no hydrogen of their own. A learned potential cooled each from a melt, at 10 K/ps from 1,900 to 700 K, at no pressure. r²SCAN relaxed the cells to zero pressure, though a cube keeps a shear stress of about 1 GPa, and aged them: it put a vacancy (neutral, and +2) or a proton at each O, or a hydride beside each metal atom, relaxed, undid that and relaxed again, and kept any form that was over 0.04 eV lower with no O–O or metal–metal bond. A wider search can still find lower ones. A sputtered or ALD film isn't made so, and its structure may differ.", "known_errors": "Such a form is almost never the stable one, and many sites have none. In eight small radicals in r²SCAN, each element's largest principal values were on average within 3% of those of PySCF with all electrons. In another, whose spin lies in a p orbital of O, r²SCAN's isotropic part there was 50% too large, and HSE06's 4%. At a Zn with spin in its d shell, the core's term that is left out can exceed the isotropic coupling. In six defects' cells in r²SCAN, four k-points moved the largest isotropic coupling by at most 3%, though in three the gap closed, so a larger cell, which wasn't tried, might not hold the electron so. LAK's and HSE06's values are at r²SCAN's structure, and would differ at their own. No second code has repeated a film.", "lab_check": "Against the largest principal values at ten nuclei, of interstitial Zn in ZnSe, H in CaF₂, muonium in MgO and the radicals ZnH, GaO and InO, HSE06's median miss was 5%, with eight within 30%, which passes our bars of 15% and three quarters. r²SCAN's was 5%, and LAK's 6%. But the only Ga and In among them, in GaO and InO, were 46 and 68% too small in HSE06, 30 and 44% in r²SCAN, and 10 and 12% in LAK. We found no measured coupling of a vacancy, or in a film.", "series": "Hyperfine couplings: added H atoms in amorphous In–Ga oxide (In:Ga = 1:1)", "cell": {"name": "cell 2, site 102", "atoms_with_no_defect": "In36 Ga36 O108", "side_Å": 13.21, "film's_density_g/cm³": 6.02}, "charge": "0", "hydrogen_is": "H on metal", "about_this_form": ["This form is a minimum in r²SCAN, but not in HSE06. Relaxing it in HSE06 in our DFT code led to another structure, with a move of 1.9 Å and a formation energy about 2.7 eV lower, whose highest electron lies in the conduction band. All values here, HSE06's included, are at r²SCAN's structure.", "The perfect film here is a lower form of the cell, to which the search for this defect led."], "electrons": "one fewer than O²⁻, OH⁻, H⁻ and H₂ need, as with a neutral H atom or a hole on O", "spin's_spread": {"r²SCAN": 0.028, "LAK": 0.028, "HSE06": 0.026}, "atom_with_the_most_spin_in_its_sphere": {"r²SCAN": "H 180", "LAK": "H 180", "HSE06": "H 180"}, "nuclei,_which_are_any_H_and_the_atoms_with_the_most_spin_or_contact_density": [{"nucleus": "¹H of atom 180", "neighbours_(and_how_many_O_each_metal_has)": "In at 1.95 Å (5 O); nearest O at 2.05 and 2.26 Å", "spin_in_s,_p_and_d": {"r²SCAN": "0.246 0.002 0.000", "LAK": "0.248 0.001 0.000", "HSE06": "0.256 0.001 0.000"}, "isotropic_coupling_MHz": {"HSE06": 974}, "principal_values_MHz": {"HSE06": [968, 974, 980]}}, {"nucleus": "¹⁷O of atom 172", "neighbours_(and_how_many_O_each_metal_has)": "Ga at 1.95 Å (5 O), Ga at 1.96 Å (5 O), In at 2.11 Å (5 O); H at 2.26 Å", "from_the_defect_Å": 2.26, "in_the_perfect_film": "Ga at 1.90 Å (4 O), Ga at 1.96 Å (5 O), In at 2.07 Å (5 O)", "moved_from_there_Å": 0.19, "spin_in_s,_p_and_d": {"r²SCAN": "0.007 0.178 0.000", "LAK": "0.007 0.188 0.000", "HSE06": "0.007 0.183 0.000"}, "isotropic_coupling_MHz": {"HSE06": -47}, "principal_values_MHz": {"HSE06": [-12, -12, -118]}}, {"nucleus": "¹⁷O of atom 152", "neighbours_(and_how_many_O_each_metal_has)": "Ga at 1.84 Å (4 O), In at 2.06 Å (4 O), In at 2.27 Å (6 O); H at 2.05 Å", "from_the_defect_Å": 2.05, "in_the_perfect_film": "Ga at 1.82 Å (4 O), In at 2.04 Å (4 O), In at 2.23 Å (6 O)", "moved_from_there_Å": 0.04, "spin_in_s,_p_and_d": {"r²SCAN": "0.004 0.128 0.000", "LAK": "0.005 0.143 0.000", "HSE06": "0.005 0.123 0.000"}, "isotropic_coupling_MHz": {"HSE06": -29.7}, "principal_values_MHz": {"HSE06": [-4.7, -5.6, -78.9]}}, {"nucleus": "¹¹⁵In of atom 19", "neighbours": "O at 2.04, 2.11, 2.18, 2.28 and 2.39 Å; H at 1.95 Å; nearest metal Ga at 2.95 Å", "from_the_defect_Å": 1.95, "in_the_perfect_film": "O at 2.02, 2.07, 2.21, 2.25 and 2.37 Å; nearest metal Ga at 2.87 Å", "moved_from_there_Å": 0.07, "spin_in_s,_p_and_d": {"r²SCAN": "-0.012 0.017 0.027", "LAK": "-0.013 0.016 0.026", "HSE06": "-0.014 0.019 0.027"}, "isotropic_coupling_MHz": {"HSE06": -412}, "principal_values_MHz": {"HSE06": [-333, -449, -455]}}, {"nucleus": "⁶⁹Ga of atom 64", "neighbours": "O at 1.82, 1.84, 1.86 and 1.89 Å; nearest metal Ga at 2.82 Å", "from_the_defect_Å": 2.3, "in_the_perfect_film": "O at 1.82, 1.82, 1.87 and 1.88 Å; nearest metal Ga at 2.84 Å", "moved_from_there_Å": 0.04, "spin_in_s,_p_and_d": {"r²SCAN": "-0.003 -0.006 0.000", "LAK": "-0.004 -0.007 0.000", "HSE06": "-0.003 -0.006 0.000"}, "isotropic_coupling_MHz": {"HSE06": -58.7}, "principal_values_MHz": {"HSE06": [-57.1, -58.2, -60.8]}}, {"nucleus": "¹¹⁵In of atom 22", "neighbours": "O at 2.03, 2.06, 2.06 and 2.09 Å; nearest metal Ga at 3.25 Å", "from_the_defect_Å": 2.54, "in_the_perfect_film": "O at 2.04, 2.04, 2.07 and 2.09 Å; nearest metal Ga at 3.24 Å", "moved_from_there_Å": 0.04, "spin_in_s,_p_and_d": {"r²SCAN": "-0.004 -0.004 0.000", "LAK": "-0.004 -0.005 -0.001", "HSE06": "-0.004 -0.004 0.000"}, "isotropic_coupling_MHz": {"HSE06": -96}, "principal_values_MHz": {"HSE06": [-93, -95, -101]}}, {"nucleus": "⁶⁹Ga of atom 63", "neighbours": "O at 1.83, 1.83, 1.84, 1.96 and 2.25 Å; nearest metal In at 2.95 Å", "from_the_defect_Å": 3.95, "in_the_perfect_film": "O at 1.81, 1.83, 1.83 and 1.90 Å; nearest metal In at 2.87 Å", "moved_from_there_Å": 0.21, "spin_in_s,_p_and_d": {"r²SCAN": "-0.002 0.001 0.003", "LAK": "-0.002 0.001 0.003", "HSE06": "-0.002 0.001 0.002"}, "isotropic_coupling_MHz": {"HSE06": -29.9}, "principal_values_MHz": {"HSE06": [-25.1, -32.0, -32.8]}}], "ESR_pattern's_standard_deviation_mT": {"whole": {"r²SCAN": 44.7, "LAK": 41.9, "HSE06": 47.3}, "without_the_nucleus_that_adds_most": {"r²SCAN": 20.0, "LAK": 20.2, "HSE06": 20.3}}, "run_times": ["r²SCAN single point with spin, and hyperfine couplings, in VASP (181 atoms): 1,489 s on 16 vCPUs (Intel Xeon).", "LAK single point with spin, and hyperfine couplings, in VASP (181 atoms): 2,942 s on 16 vCPUs (Intel Xeon).", "HSE06 single point with spin, and hyperfine couplings, in VASP (181 atoms): 5,227 s on 32 vCPUs (Intel Xeon)."]}